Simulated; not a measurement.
{"formula": "Ag2NiScF7", "space_group": "Imm2", "property": "effective masses", "method": {"name": "r²SCAN+U without spin–orbit coupling or phonons, as the bare bands' conductivity masses, averaged over each edge's carriers at 300 K", "program": "The DFT code and BoltzTraP2 26.3.1"}, "notes": ["A carrier's mass is the harmonic mean over directions.", "The distance to the next band is the least at one k-point, among the states within 0.1 eV of the edge.", "The moments are held in their order, which a real crystal may have lost at 300 K. Another order, even of nearly the same energy, can halve or double a heavy mass.", "These masses can depend strongly on the U, and with the same U two codes differed by a quarter in one of our tests. Real carriers in such a crystal may hop as small polarons, which are left out.", "Coordinates of k are in the reciprocal axes of the conventional cell.", "The remaining notes are on the crystal's structure and ground state.", "In our tests on five chlorides and bromides, the gap in r²SCAN with a U was up to 1.5 eV too narrow. We have tested no fluoride, whose gap may be several eV too narrow.", "r²SCAN+U can choose the wrong magnetic order, or give one to a crystal that really has none."], "caution": "Some of these results are doubtful; see the notes after them.", "structure": {"cell": {"a": 7.432, "b": 10.525, "c": 7.778}, "sites": [["Ag", "4c", 0.2421, 0, 0], ["Ag", "4d", 0, 0.2658, 0.2105], ["Ni", "4c", 0.2481, 0, 0.4618], ["Sc", "4d", 0, 0.2481, 0.7148], ["F", "2a", 0, 0, 0.371], ["F", "2b", 0, 0.5, 0.0482], ["F", "4d", 0, 0.1545, 0.944], ["F", "4d", 0, 0.3487, 0.4907], ["F", "8e", 0.1978, 0.1325, 0.6392], ["F", "8e", 0.1999, 0.3666, 0.7848]], "relaxed_in": "r²SCAN+U (U = 2.4 eV on Ni)", "starting_structure": "a calculated one from the Materials Cloud three-dimensional crystals database, as copied in the data set Massive Atomic Diversity"}, "values": {"electron_mass_mₑ": 0.61, "electron_masses_by_direction_mₑ": {"along a": 0.6, "along b": 0.61, "along c": 0.62}, "electron_density_of_states_mass_mₑ": 0.6, "effective_density_of_conduction_states_at_300_K_per_cm3": 1.2e+19, "conduction_bottom_at": "Γ", "distance_to_the_next_conduction_band_of_its_spin_eV": 1.76, "hole_mass_mₑ": 17, "hole_masses_by_direction_mₑ": {"along c": 14, "along a": 17, "along b": 21}, "hole_density_of_states_mass_mₑ": 12, "effective_density_of_valence_states_at_300_K_per_cm3": 1.1e+21, "valence_top_at": "zone-boundary point k = (0.5, 0, 0.5)", "distance_to_the_next_valence_band_of_its_spin_eV": 0.0}, "ground_state": {"method": "r²SCAN+U", "program": "dft", "energy_above_hull_meV_per_atom": 14, "magnetic_order": "antiferromagnetic"}, "notes_on_the_results": {"on_the_method": {"known_error": "We have no test on magnets or on bands as narrow as its holes', whose masses depend strongly on the functional and the U, and whose real carriers often hop as small polarons."}}, "run_times": {"this_property": ["r²SCAN+U single point with band energies, 5 runs (22 atoms, 5×5×5 k-mesh, spin-polarised): from 48 s (bands at 60 k-points) to 2.4 min (bands at 320 k-points) on 16 vCPUs (AMD EPYC), summing to 7.4 min.", "BoltzTraP2, band interpolation and Boltzmann transport (22 atoms, 12 bands, 345 irreducible k-points): 7 s on 4 vCPUs (AMD EPYC).", "Together these used 2.0 vCPU-hours."]}}